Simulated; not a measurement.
{"formula": "LaCo2SbN", "space_group": "Cmcm", "property": "magnetocrystalline anisotropy and orbital moments", "method": {"name": "r²SCAN with spin–orbit coupling, in the projected form, by second variation, summed by tetrahedra, without the spins' canting", "program": "dft", "known_error": "On 20 ferromagnetic metals in our tests, given their measured structures and orders, it had the measured easy direction for 16 and the anisotropy constant within a factor of two for 10, but another order can reverse its sign. r²SCAN has no unique form for spins that can tilt. On 60 random magnets with small cells, in the DFT code but with smearing, older PAW data and coarser k-meshes, the spin–orbit part in its multicollinear form, which we trust less, differed from the projected form's by a median of 21%, and had the other sign for 6."}, "notes": ["In the calculated order, spins are opposed in all of the Co–Co pairs at 2.80 Å and in none at 3.10 Å. The real crystal's pattern can be another.", "The anisotropy is for 0 K, and includes the dipolar energy. We haven't tested the orbital moments against measurements.", "The remaining notes are on the crystal's structure and ground state.", "r²SCAN can give a metal moments that are too large, or that the real one lacks, and can choose the wrong order.", "r²SCAN puts the magnetic metals Cr, Fe and Co too low in energy beside many of their compounds, so this crystal's energy above the hull may be too high."], "caution": "Some of these results are doubtful; see the notes after them.", "structure": {"cell": {"a": 3.9, "b": 11.737, "c": 7.108}, "sites": [["La", "4c", 0, 0.4565, 0.25], ["Co", "8f", 0, 0.1522, 0.0528], ["Sb", "4c", 0, 0.7306, 0.25], ["N", "4a", 0, 0, 0]], "relaxed_in": "r²SCAN", "starting_structure": "a calculated one, made by putting other elements into a structure from the Materials Project or the Crystallography Open Database and relaxing it with the learned potential PET-OMat"}, "values": {"anisotropy_constant_MJ_per_m3": 0.17, "anisotropy_energy_meV_per_magnetic_atom": 0.043, "easy_axis": "b", "hard_axis": "a", "direction_is_clear_of_the_k_point_error": true, "orbital_moments_μB": {"spins along b": {"Co": 0.062, "N": -0.004}, "spins along c": {"Co": 0.072, "N": 0.002}}}, "ground_state": {"method": "r²SCAN", "program": "dft", "energy_above_hull_meV_per_atom": 74, "magnetic_order": "antiferromagnetic"}, "notes_on_the_results": {"notes": ["Spin–orbit coupling is added to the collinear state by second variation. In r²SCAN the spin moments within atomic spheres are Co ±1.23, N ±0.20 μB.", "The easiest direction is b. Spins along c cost 0.043 meV per magnetic atom more, and along a, the hardest, 0.058. The barrier between the first two is K = 0.170 MJ/m³, to within about 0.042 from the k-points and how they are summed.", "In meV per magnetic atom, the energy along c less that along b is made of +0.0153 from spin–orbit coupling in second variation with smearing, +0.0032 from removing the smearing and +0.0248 from the dipolar fields between the atoms (without a sample's shape). Half the change in each element's spin–orbit energy is La −0.0039, Co −0.0167, Sb +0.0462, N −0.0123. That splits what two elements cause together equally between them, and would add up to the first part if second order were exact.", "Orbital moments are means over a site's atoms, projected on orthogonalised (Löwdin) atomic orbitals, in second variation, and positive where parallel to the atom's spin.", "The elements' parts nearly cancel, so second variation may be far off a self-consistent result.", "The dipolar part is summed over the spin density of the run without spin–orbit coupling. It leaves out each atom's field on itself, taking an atom to be all the points that lie nearest to it. With touching spheres as the atoms, it would be +0.0243 meV per magnetic atom, in place of +0.0248.", "In its projected form, r²SCAN sees the spin density only along the direction that is being tested, so a tilt of the spins away from that direction has no exchange field. Symmetry lets the spins cant when they lie along some of these directions. The projected form leaves out the energy of that canting, which can exceed the whole anisotropy, and reverse its sign.", "The finest k-mesh has 2,400 points. The directions' energies are summed on it by tetrahedra, which have no smearing but converge more slowly with the k-mesh. The density, the spin and orbital moments and the elements' shares have a Gaussian smearing of 0.1 eV. The PAW data and the cutoff, of 561 eV, are the defaults of the DFT code."]}, "run_times": {"this_property": ["r²SCAN single point (10 atoms, 300 k-points, spin-polarised): 36 s on 8 vCPUs (Intel Xeon).", "NumPy and SciPy, dipolar sum over the spin density: 5 s on 8 vCPUs (Intel Xeon).", "r²SCAN single point with force-theorem magnetic anisotropy, continued from the converged state (10 atoms, 300 k-points, 2,400-point k-mesh for the non-self-consistent bands, spin-polarised): 5.4 min on 8 vCPUs (Intel Xeon).", "Together these used 49 vCPU-minutes."]}}